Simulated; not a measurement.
{"formula": "K3NiO2", "space_group": "P4_2/mnm", "property": "orbital make-up of the electronic states", "method": {"name": "r²SCAN, with Löwdin's projections of the states", "program": "our DFT code", "known_error": "In our tests on 61 crystals, our DFT code and VASP agreed within 0.05 eV on a centre and 1 point on a share nine times in ten, but another choice of orbitals often changes a share by 10 to 60% of itself, and typically moves a centre by 0.1 eV, or by 0.3 for an early metal's d and 0.7 for a metal's p."}, "notes": ["Our DFT code projects the states on free atoms' orbitals, made orthogonal by Löwdin's method, and our own script averages over energy, so counts and shares are approximate.", "A shell's centre is the mean energy of the middle 80% of its filled states, over all its element's atoms, and its marks are the means around their 10% and 90% points. Its count includes its share of the bonds, so a formally empty shell has one too.", "What a shell has below the lowest energy that is counted, as in the 2s bands of N, O and F, is left out, so its count can be short.", "Energies are from the valence-band top, and states are counted down to −12 eV, or −17 for K 3p. A shell may have gaps between its marks, so its centre is a mean and needn't be a level. Weight in a distant band can pull a mark far out, and the centre too.", "The shares of the highest filled and the lowest empty state are means over any states that are degenerate with them. Those within 0.3 eV can differ, since a flatter band nearby can outweigh that state.", "The rest of the states lies in shells that aren't named, such as most elements' outer s, or in no orbital, as between the atoms. Most metals' empty p shells aren't projected on, so their neighbours' counts and shares take in part of that weight.", "The remaining notes are on the crystal's structure and ground state.", "r²SCAN can choose the wrong magnetic order, or give one to a crystal that really has none."], "caution": "The crystal's structure or ground state is in some doubt; see the notes after the results.", "structure": {"cell": {"a": 6.048, "c": 6.901}, "sites": [["K", "2a", 0, 0, 0], ["K", "4d", 0, 0.5, 0.25], ["Ni", "2b", 0, 0, 0.5], ["O", "4f", 0.2951, 0.2951, 0]], "relaxed_in": "r²SCAN", "starting_structure": "a calculated one from the Materials Project"}, "values": {"filled_shells": {"K 3p": {"electrons_per_atom": 5.9, "centre_eV": -14.97, "lower_mark_eV": -15.7, "upper_mark_eV": -14.7}, "Ni 3d": {"electrons_per_atom": 8.5, "centre_eV": -1.9, "lower_mark_eV": -4.7, "upper_mark_eV": -0.4}, "O 2p": {"electrons_per_atom": 5.2, "centre_eV": -3.46, "lower_mark_eV": -5.1, "upper_mark_eV": -1.8}}, "shares_within_0.3_eV_of_the_valence_band_top_percent": {"Ni 3d": 67, "O 2p": 29, "the rest": 3}, "shares_within_0.3_eV_of_the_conduction_band_bottom_percent": {"Ni 3d": 75, "O 2p": 20, "the rest": 5}, "shares_of_the_highest_filled_state_percent": {"Ni 3d": 66, "O 2p": 32, "the rest": 2}, "shares_of_the_lowest_empty_state_percent": {"Ni 3d": 74, "O 2p": 16, "the rest": 10}, "other_spins_edge_below_the_valence_band_top_eV": 0.5, "other_spins_edge_above_the_conduction_band_bottom_eV": 0.55, "top_and_bottom_have_opposite_spins": false}, "ground_state": {"method": "r²SCAN", "program": "our DFT code", "energy_above_hull_meV_per_atom": 0, "magnetic_order": "ferromagnetic", "kind_of_order_is_decided_in_this_method": false}, "notes_on_the_results": {"notes": ["The highest energy at which K 3p holds most of the states is −14.50 eV, and the next band begins 8.95 eV above that.", "The remaining notes are on the crystal's structure and ground state.", "The magnetic order is undecided, since the lowest states are too close to rank with confidence.", "The gap depends on the order: in r²SCAN and on the same k-points, another state, with opposed spins and no net moment, has a gap that is 0.09 eV wider.", "Without a U, the gap in r²SCAN of a compound with moments on an open d shell can be several times too narrow."]}, "run_times": {"this_property": ["Our DFT code, r²SCAN single point with density of states (12 atoms, 5×5×5 k-mesh, 648-point k-mesh for the density of states, spin-polarised): 21 s on 16 vCPUs (AMD EPYC)."]}}